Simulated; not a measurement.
{"material": "amorphous SiO₂/largely crystalline HfO₂ with an oxide layer of 50% Ce and 50% Ge", "family": "dipole layers between amorphous silica and largely crystalline hafnia", "design": {"dopant": "Ge", "codopant": "Ce", "share": 50}, "added_cations_1e14_per_cm2": {"Ce": 3.63, "Ge": 3.63}, "method": "Learned potentials made this structure. NEP89 quenched the two films, and PET-MAD relaxed them, and then, with every mass set to 25 u, melted the middle of the stack at 5000 K, held it at 3200 K for 4.5 ps, cooled it to 1400 K in 9 ps and then to 100 K, and relaxed it. r²SCAN at 500 eV (PAW, Γ point, dipole correction) then relaxed it for up to 12 steps, towards 0.12 eV/Å. Atoms tagged 0 stayed where the potentials put them, and those tagged 2 moved as one body. The undoped stacks' and crystalline oxides' values were calculated beforehand in the DFT code, with the same PAW files. A threshold shift is the vacuum step of a blank, which is the same stack with a layer of HfO₂, less this stack's.", "check_against_measurements": "This method missed its check: for six elements, differences between mean shifts were 0.32 V off, where 0.25 was allowed and predicting no change gives 0.44. That supports a large change's direction, and not its size. The other quantities are unchecked. No measured shift was compared for Ce. No measured shift was compared for Ge.", "limits": "There is no silicon channel, gate metal or fixed charge, and the layer was put at the interface by hand. The potentials have no explicit long-range electrostatics. PET-MAD's energies favour large dipoles more than r²SCAN's do, so it probably exaggerates differences between layers. The slab's free faces can set its gap. The melt's height is fixed by an assumed volume for each oxide, which the added thickness mostly repeats.", "note": "This is one small glass. Its step scatters from glass to glass by 0.6 to 1.2 V, depending on the layer, so only the mean of many is a prediction. A state's shares are as the DFT code divides it among the atoms, and another division would give other shares.", "zero_of_the_shifts": "The blank only adds HfO₂ to HfO₂, which should shift nothing, yet its vacuum step lies 0.26 ± 0.05 V from that of the stack with no layer, for an unknown cause. So the zero of these shifts is unsure by about that much, and those from the blank were mostly more negative than the measured ones.", "threshold_shift_of_all_cells_V": {"mean": -0.392, "standard_error": 0.061, "cells": 122, "mean_from_the_stack_with_no_layer": -0.126}, "r2SCAN": {"vacuum_step_hafnia_less_silica_eV": -0.244, "slab_gap_eV": 0.805, "highest_filled_state_shares": {"O": 0.96, "Si": 0.0, "Hf": 0.04, "Ce": 0.0, "Ge": 0.0}, "lowest_empty_state_shares": {"O": 0.03, "Si": 0.0, "Hf": 0.0, "Ce": 0.96, "Ge": 0.0}, "threshold_shift_V": -1.652, "largest_force_left_eV_per_angstrom": 0.047, "dopants": {"Ce": {"effective_coordination_number": 4.43, "oxygen_bond_angstrom": 2.198, "share_of_its_oxygens_on_Si": 0.68, "share_of_its_oxygens_on_Hf": 0.37}, "Ge": {"effective_coordination_number": 4.41, "oxygen_bond_angstrom": 1.788, "share_of_its_oxygens_on_Si": 0.22, "share_of_its_oxygens_on_Hf": 0.72}}, "Si_O_Si_bridges": 39, "oxygens_on_one_Si": 18, "O_O_bonds": 0}, "structure_from_the_learned_potentials": {"cell_angstrom": [10.5, 10.5, 29.0], "elements": "O O O O Si Si O Si Si Si Si O O Si O O O O Si O O O Si O O O Si Si O Si Si Si Si O O O O Si O O O Si O Si O O O O Si O O O O O O Si Si O Si O O O O O Si O O O O Si O O Hf O O O O O O O O O O O O O O Hf O Hf O Hf O O Hf O O O O O Hf Hf O Hf O O O O O Hf O Hf Hf Hf O Hf O Hf O Hf O O O O O O Hf Hf Hf O Hf O O O Hf Hf Hf O O O O Hf Hf O O O O Ce O O O Ge Ge Ce O O O O O O Ce O Ge O Ce Ge O O", "tags": "111001101011111101001001001001000101011101111011100000110100111010100101112111121122211222112212121121212222222112221212121211122212112121121112111111111111111111111111", "positions_angstrom": [[1.52, 4.999, 11.009], [1.388, 5.432, 16.806], [3.182, 3.563, 12.564], [1.158, 9.436, 7.081], [10.282, 9.322, 7.887], [8.363, 3.284, 11.679], [0.713, 8.765, 13.793], [3.871, 9.848, 6.395], [1.406, 10.362, 13.365], [7.702, 5.45, 6.346], [3.802, 0.249, 9.249], [6.86, 6.123, 10.406], [4.192, 9.834, 16.43], [1.765, 7.43, 14.165], [4.204, 6.66, 10.654], [0.827, 10.367, 11.842], [6.388, 6.367, 6.147], [2.409, 8.54, 10.777], [8.786, 3.986, 8.74], [4.925, 8.612, 6.225], [10.337, 4.227, 9.031], [4.45, 1.598, 8.716], [5.206, 7.167, 6.908], [7.598, 1.096, 14.536], [5.641, 7.363, 8.473], [8.546, 9.056, 5.307], [3.546, 7.742, 11.646], [4.771, 2.083, 7.203], [7.656, 3.997, 5.612], [0.984, 5.278, 9.516], [1.164, 9.407, 5.469], [3.706, 4.853, 7.803], [9.131, 0.048, 5.71], [4.906, 4.892, 8.916], [3.899, 6.18, 6.868], [8.06, 3.544, 10.099], [9.299, 10.493, 7.34], [7.867, 0.612, 13.029], [6.396, 0.079, 12.461], [8.876, 7.704, 14.977], [9.624, 7.906, 7.426], [1.413, 9.788, 10.474], [7.126, 6.126, 13.999], [5.904, 9.507, 11.309], [2.338, 0.48, 9.891], [0.422, 7.996, 5.061], [0.818, 1.196, 14.033], [8.888, 9.88, 13.046], [5.432, 6.234, 9.68], [3.931, 3.467, 6.971], [6.352, 2.299, 7.071], [4.395, 0.877, 6.16], [0.125, 0.099, 5.003], [2.744, 9.601, 5.21], [2.924, 9.995, 13.628], [4.025, 3.322, 13.916], [9.46, 7.758, 5.791], [9.38, 7.301, 12.086], [7.792, 2.586, 6.417], [8.871, 6.288, 5.571], [7.143, 3.932, 12.505], [7.213, 8.888, 10.628], [0.132, 6.659, 9.531], [8.246, 1.367, 5.428], [7.242, 7.266, 15.182], [8.867, 2.793, 7.629], [8.392, 1.688, 11.965], [2.251, 5.004, 8.502], [7.91, 5.144, 7.952], [6.835, 4.537, 13.966], [3.472, 9.816, 7.983], [0.116, 9.433, 9.481], [0.501, 1.657, 15.997], [0.525, 6.376, 20.075], [1.489, 9.518, 23.994], [9.481, 4.951, 18.097], [0.708, 6.197, 14.185], [0.191, 10.139, 19.519], [8.567, 7.724, 18.532], [6.731, 6.02, 23.996], [3.447, 7.724, 18.213], [5.268, 4.298, 14.223], [1.803, 7.768, 22.177], [9.546, 9.523, 23.944], [9.543, 6.027, 23.951], [9.335, 1.55, 17.179], [2.87, 2.434, 20.422], [5.584, 0.77, 23.565], [4.334, 4.277, 21.984], [8.176, 6.023, 22.475], [1.911, 2.506, 17.071], [4.357, 8.053, 19.929], [4.333, 0.77, 21.979], [7.059, 4.272, 22.181], [7.458, 5.761, 18.598], [7.058, 0.771, 22.18], [5.965, 4.602, 19.645], [4.289, 6.03, 23.942], [7.239, 3.769, 17.683], [3.402, 6.103, 20.256], [5.588, 4.272, 23.568], [1.9, 0.761, 19.857], [7.058, 7.772, 22.183], [3.88, 4.057, 19.735], [1.807, 0.77, 22.177], [9.586, 0.771, 21.99], [9.545, 2.521, 23.945], [6.732, 9.522, 23.997], [1.804, 4.274, 22.171], [2.921, 9.519, 22.46], [4.29, 9.522, 23.934], [9.139, 1.042, 19.301], [2.354, 9.137, 17.055], [0.341, 0.77, 23.572], [9.585, 4.274, 21.992], [5.583, 7.771, 23.569], [4.442, 1.787, 14.005], [0.342, 4.27, 23.572], [7.758, 3.841, 15.12], [0.339, 7.768, 23.575], [8.277, 9.627, 20.139], [1.488, 6.016, 23.995], [3.037, 0.313, 18.328], [1.488, 2.523, 23.988], [3.734, 4.722, 17.776], [5.539, 9.678, 19.644], [7.499, 2.172, 16.319], [2.924, 6.021, 22.463], [8.174, 9.522, 22.473], [4.291, 2.522, 23.933], [10.258, 4.404, 19.927], [6.732, 2.521, 23.992], [5.656, 1.508, 16.338], [2.829, 9.442, 20.429], [8.176, 2.521, 22.471], [10.067, 8.142, 19.732], [2.923, 2.523, 22.459], [5.004, 2.324, 19.102], [0.185, 2.25, 19.694], [9.586, 7.768, 21.991], [8.473, 5.732, 20.332], [1.995, 6.289, 18.612], [5.163, 0.442, 17.982], [4.333, 7.77, 21.981], [9.761, 3.905, 12.164], [6.289, 8.493, 14.842], [6.741, 9.609, 17.421], [1.198, 4.23, 12.919], [0.958, 10.305, 16.369], [2.434, 7.816, 15.536], [8.158, 2.703, 20.262], [2.526, 4.076, 16.686], [7.106, 8.84, 18.917], [9.73, 5.33, 15.947], [0.006, 3.595, 15.188], [2.782, 7.108, 12.932], [2.88, 3.897, 14.976], [7.389, 6.424, 16.568], [6.186, 7.292, 19.247], [4.851, 8.587, 12.179], [5.025, 10.326, 14.57], [7.193, 1.33, 18.456], [9.464, 8.322, 13.452], [4.912, 10.158, 10.228], [8.619, 7.307, 10.113], [6.668, 2.963, 19.187], [1.705, 4.373, 19.296], [0.906, 7.987, 18.16]]}, "structure_after_r2SCAN": {"cell_angstrom": [10.5, 10.5, 29.0], "elements": "O O O O Si Si O Si Si Si Si O O Si O O O O Si O O O Si O O O Si Si O Si Si Si Si O O O O Si O O O Si O Si O O O O Si O O O O O O Si Si O Si O O O O O Si O O O O Si O O Hf O O O O O O O O O O O O O O Hf O Hf O Hf O O Hf O O O O O Hf Hf O Hf O O O O O Hf O Hf Hf Hf O Hf O Hf O Hf O O O O O O Hf Hf Hf O Hf O O O Hf Hf Hf O O O O Hf Hf O O O O Ce O O O Ge Ge Ce O O O O O O Ce O Ge O Ce Ge O O", "tags": "111001101011111101001001001001000101011101111011100000110100111010100101112111121122211222112212121121212222222112221212121211122212112121121112111111111111111111111111", "positions_angstrom": [[1.463, 5.01, 11.026], [1.173, 5.357, 16.812], [3.088, 3.548, 12.591], [1.158, 9.436, 7.081], [10.282, 9.322, 7.887], [8.268, 3.252, 11.688], [0.627, 8.723, 13.798], [3.871, 9.848, 6.395], [1.308, 10.324, 13.38], [7.702, 5.45, 6.346], [3.806, 0.245, 9.256], [6.833, 6.091, 10.407], [3.957, 9.808, 16.455], [1.671, 7.378, 14.177], [4.178, 6.63, 10.664], [0.777, 10.323, 11.84], [6.388, 6.367, 6.147], [2.375, 8.496, 10.772], [8.786, 3.986, 8.74], [4.925, 8.612, 6.225], [10.329, 4.253, 9.021], [4.45, 1.598, 8.716], [5.206, 7.167, 6.908], [7.51, 1.09, 14.588], [5.641, 7.363, 8.473], [8.546, 9.056, 5.307], [3.494, 7.701, 11.662], [4.771, 2.083, 7.203], [7.656, 3.997, 5.612], [0.984, 5.288, 9.523], [1.164, 9.407, 5.469], [3.706, 4.853, 7.803], [9.131, 0.048, 5.71], [4.906, 4.89, 8.908], [3.899, 6.18, 6.868], [8.046, 3.528, 10.092], [9.299, 10.493, 7.34], [7.775, 0.598, 13.088], [6.324, 0.035, 12.524], [8.77, 7.661, 15.014], [9.624, 7.906, 7.426], [1.405, 9.766, 10.482], [7.075, 6.072, 13.996], [5.856, 9.486, 11.352], [2.348, 0.456, 9.921], [0.422, 7.996, 5.061], [0.683, 1.142, 14.043], [8.824, 9.88, 13.12], [5.409, 6.232, 9.681], [3.931, 3.467, 6.971], [6.352, 2.299, 7.071], [4.395, 0.877, 6.16], [0.125, 0.099, 5.003], [2.744, 9.601, 5.21], [2.826, 9.978, 13.647], [3.924, 3.293, 13.95], [9.46, 7.758, 5.791], [9.32, 7.309, 12.124], [7.792, 2.586, 6.417], [8.871, 6.288, 5.571], [7.037, 3.891, 12.512], [7.171, 8.844, 10.698], [0.116, 6.67, 9.544], [8.246, 1.367, 5.428], [7.128, 7.217, 15.187], [8.867, 2.793, 7.629], [8.286, 1.657, 11.988], [2.251, 5.004, 8.502], [7.91, 5.144, 7.952], [6.722, 4.492, 13.979], [3.472, 9.816, 7.983], [0.118, 9.431, 9.476], [0.274, 1.577, 16.005], [0.259, 6.336, 20.114], [1.204, 9.487, 24.032], [9.263, 4.917, 18.108], [0.613, 6.146, 14.172], [-0.076, 10.101, 19.558], [8.299, 7.681, 18.564], [6.446, 5.988, 24.035], [3.175, 7.675, 18.257], [5.148, 4.307, 14.237], [1.518, 7.736, 22.216], [9.261, 9.492, 23.983], [9.258, 5.996, 23.99], [9.127, 1.512, 17.222], [2.611, 2.392, 20.452], [5.298, 0.739, 23.604], [4.048, 4.246, 22.022], [7.89, 5.992, 22.513], [1.676, 2.436, 17.071], [4.083, 8.005, 19.973], [4.048, 0.739, 22.017], [6.774, 4.241, 22.219], [7.201, 5.73, 18.625], [6.773, 0.74, 22.219], [5.7, 4.566, 19.67], [4.004, 5.999, 23.98], [7.005, 3.734, 17.713], [3.123, 6.066, 20.288], [5.302, 4.24, 23.607], [1.64, 0.718, 19.907], [6.772, 7.74, 22.222], [3.616, 4.016, 19.784], [1.521, 0.739, 22.215], [9.3, 0.74, 22.029], [9.26, 2.49, 23.984], [6.447, 9.49, 24.035], [1.519, 4.243, 22.21], [2.636, 9.488, 22.499], [4.005, 9.491, 23.972], [8.876, 0.999, 19.372], [2.133, 9.09, 17.095], [0.056, 0.738, 23.61], [9.3, 4.243, 22.03], [5.298, 7.74, 23.608], [4.379, 1.772, 13.989], [0.056, 4.239, 23.611], [7.61, 3.79, 15.153], [0.054, 7.737, 23.614], [7.996, 9.586, 20.175], [1.202, 5.985, 24.033], [2.77, 0.263, 18.364], [1.203, 2.492, 24.026], [3.498, 4.666, 17.815], [5.262, 9.637, 19.658], [7.297, 2.122, 16.39], [2.639, 5.99, 22.502], [7.888, 9.49, 22.511], [4.005, 2.491, 23.971], [9.996, 4.36, 19.98], [6.447, 2.49, 24.031], [5.468, 1.421, 16.345], [2.56, 9.396, 20.46], [7.89, 2.49, 22.51], [9.8, 8.095, 19.758], [2.637, 2.492, 22.497], [4.74, 2.289, 19.096], [-0.094, 2.216, 19.763], [9.301, 7.737, 22.029], [8.209, 5.686, 20.345], [1.72, 6.244, 18.647], [4.906, 0.406, 18.025], [4.048, 7.739, 22.019], [9.658, 3.883, 12.17], [6.18, 8.431, 14.829], [6.492, 9.572, 17.438], [1.108, 4.195, 12.934], [0.737, 10.232, 16.352], [2.284, 7.762, 15.573], [7.878, 2.675, 20.302], [2.322, 4.005, 16.711], [6.837, 8.802, 18.944], [9.544, 5.258, 15.977], [-0.15, 3.542, 15.189], [2.722, 7.091, 12.958], [2.761, 3.822, 15.016], [7.233, 6.36, 16.56], [5.916, 7.248, 19.267], [4.782, 8.569, 12.185], [4.884, 10.286, 14.633], [6.947, 1.298, 18.492], [9.371, 8.309, 13.512], [4.925, 10.153, 10.227], [8.59, 7.279, 10.164], [6.405, 2.934, 19.216], [1.436, 4.325, 19.315], [0.631, 7.933, 18.172]]}, "run_times": ["melt and quench of 2 cells with the learned potential PET-MAD, 64 runs (168 atoms): 2,917 to 5,629 s each on 4 vCPUs (AMD EPYC, Intel Xeon).", "r²SCAN relaxation, 128 runs (168 atoms): 474 to 12,619 s each on 16 vCPUs (AMD EPYC, Intel Xeon).", "HSE06 single point, 4 runs (168 atoms): 518 to 1,249 s each on 16 vCPUs (AMD EPYC, Intel Xeon)."]}